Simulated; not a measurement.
{"formula": "InHf3N2", "space_group": "P6_3/mmc", "property": "Bader charges", "method": {"name": "r²SCAN, with Bader's analysis of the density", "program": "our DFT code", "known_error": "In our tests on over 100 crystals, our DFT code's and VASP's mean charges of an element differed by 0.01 e in the median, and by about 0.3 e at most, in perchlorates, where our DFT code's match a calculation with all the electrons."}, "notes": ["Sites are numbered by element in the order of the structure's list, and are given only where an element's atoms differ by 0.05 e or more.", "A Bader charge is not an oxidation state: in a salt it's usually smaller, and in an alloy it also counts how the atoms share the space.", "Our own script averages the atoms' charges, and gives any maximum of the density on a bond between two like atoms of a non-metal or metalloid to those atoms.", "Electrons between the atoms, as in an electride, count as an atom's unless the density has a maximum there.", "The values leave out spin–orbit coupling."], "values": {"mean_charges_e": {"In": -0.84, "Hf": 1.61, "N": -1.99}, "charges_of_unlike_sites_e": {"Hf1": 2.1, "Hf2": 1.36}, "mean_basin_volumes_Å3": {"In": 24.8, "Hf": 13.7, "N": 12.0}}, "structure": {"cell": {"a": 3.201, "c": 20.257}, "sites": [["In", "2b", 0, 0, 0.25], ["Hf", "2a", 0, 0, 0], ["Hf", "4f", "1/3", "2/3", 0.1287], ["N", "4f", "1/3", "2/3", 0.5632]], "relaxed_in": "r²SCAN", "starting_structure": "a calculated one from the Open Quantum Materials Database"}, "ground_state": {"method": "r²SCAN", "program": "our DFT code", "energy_above_hull_meV_per_atom": 27, "magnetic_order": "none"}, "run_times": {"this_property": ["Our DFT code, r²SCAN single point with Bader charges (12 atoms, 768 k-points): 42 s on 4 vCPUs (AMD EPYC)."]}}